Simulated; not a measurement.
{"material": "amorphous SiO₂/largely crystalline HfO₂ with an oxide layer of 75% Pa and 25% Ga", "family": "dipole layers between amorphous silica and largely crystalline hafnia", "design": {"dopant": "Pa", "codopant": "Ga", "share": 25}, "added_cations_1e14_per_cm2": {"Ga": 1.81, "Pa": 5.44}, "method": "Learned potentials made this structure. NEP89 quenched the two films, and PET-MAD relaxed them, and then, with every mass set to 25 u, melted the middle of the stack at 5000 K, held it at 3200 K for 4.5 ps, cooled it to 1400 K in 9 ps and then to 100 K, and relaxed it. r²SCAN at 500 eV (PAW, Γ point, dipole correction) then relaxed it for up to 12 steps, towards 0.12 eV/Å. Atoms tagged 0 stayed where the potentials put them, and those tagged 2 moved as one body. The undoped stacks' and crystalline oxides' values were calculated beforehand in the DFT code, with the same PAW files. A threshold shift is the vacuum step of a blank, which is the same stack with a layer of HfO₂, less this stack's.", "check_against_measurements": "This method missed its check: for six elements, differences between mean shifts were 0.32 V off, where 0.25 was allowed and predicting no change gives 0.44. That supports a large change's direction, and not its size. The other quantities are unchecked. No measured shift was compared for Ga. No measured shift was compared for Pa.", "limits": "There is no silicon channel, gate metal or fixed charge, and the layer was put at the interface by hand. The potentials have no explicit long-range electrostatics. PET-MAD's energies favour large dipoles more than r²SCAN's do, so it probably exaggerates differences between layers. The slab's free faces can set its gap. The melt's height is fixed by an assumed volume for each oxide, which the added thickness mostly repeats.", "note": "This is one small glass. Its step scatters from glass to glass by 0.6 to 1.2 V, depending on the layer, so only the mean of many is a prediction. A state's shares are as the DFT code divides it among the atoms, and another division would give other shares.", "zero_of_the_shifts": "The blank only adds HfO₂ to HfO₂, which should shift nothing, yet its vacuum step lies 0.26 ± 0.05 V from that of the stack with no layer, for an unknown cause. So the zero of these shifts is unsure by about that much, and those from the blank were mostly more negative than the measured ones. This layer's mean shift is negative from the blank and positive from the stack with no layer, so the calculation doesn't show which way it moves a threshold.", "threshold_shift_of_all_cells_V": {"mean": -0.136, "standard_error": 0.065, "cells": 128, "mean_from_the_stack_with_no_layer": 0.129}, "r2SCAN": {"vacuum_step_hafnia_less_silica_eV": -1.554, "slab_gap_eV": 3.053, "highest_filled_state_shares": {"O": 0.95, "Si": 0.01, "Hf": 0.01, "Pa": 0.02, "Ga": 0.0}, "lowest_empty_state_shares": {"O": 0.16, "Si": 0.01, "Hf": 0.0, "Pa": 0.83, "Ga": 0.0}, "threshold_shift_V": 0.054, "largest_force_left_eV_per_angstrom": 0.12, "dopants": {"Ga": {"effective_coordination_number": 3.56, "oxygen_bond_angstrom": 1.856, "share_of_its_oxygens_on_Si": 0.29, "share_of_its_oxygens_on_Hf": 0.57}, "Pa": {"effective_coordination_number": 5.49, "oxygen_bond_angstrom": 2.183, "share_of_its_oxygens_on_Si": 0.59, "share_of_its_oxygens_on_Hf": 0.28}}, "Si_O_Si_bridges": 37, "oxygens_on_one_Si": 22, "O_O_bonds": 0}, "structure_from_the_learned_potentials": {"cell_angstrom": [10.5, 10.5, 29.0], "elements": "O Si O O O O Si O O O Si O O O Si O O Si O Si O Si O O O Si O Si Si O Si Si O O O O Si O O O O O Si O O O O O Si Si Si Si O O O O O O O O Si O O Si Si Si O O Si O Si O O Hf O Hf Hf Hf Hf O Hf O Hf Hf O O Hf O Hf O Hf O Hf O O Hf O O O Hf O Hf O O O O O O O O O O Hf O O O O O O O O O O O Hf Hf Hf O Hf O O Hf O O O O Hf O Hf O Hf O O O Pa O O Pa O O O O O O O O O O Pa O O O Pa O Ga Ga Pa Pa O O", "tags": "01010000100110100100010101110100001000111101111011010101101111101001001111221122122112121211222211111221222112212122211112221221111212111222212111111111111111111111111111", "positions_angstrom": [[2.121, 7.28, 5.014], [6.164, 8.467, 9.71], [10.264, 1.556, 7.749], [6.237, 3.341, 14.888], [2.691, 8.242, 7.503], [8.355, 8.876, 6.568], [4.831, 10.38, 5.897], [0.05, 10.174, 5.788], [3.91, 9.754, 12.122], [6.27, 8.581, 8.136], [0.687, 0.964, 6.525], [5.028, 1.574, 11.758], [1.575, 2.974, 9.657], [10.127, 7.461, 5.385], [0.748, 6.898, 11.136], [0.096, 8.623, 7.8], [5.405, 4.219, 6.163], [4.751, 5.573, 9.891], [1.073, 3.748, 7.353], [0.381, 2.865, 8.508], [3.674, 9.359, 5.319], [1.154, 0.899, 14.773], [3.021, 3.514, 5.49], [7.657, 8.212, 10.232], [0.8, 4.905, 5.03], [6.24, 2.169, 15.996], [7.873, 1.046, 13.4], [9.225, 1.944, 13.642], [0.868, 6.426, 5.597], [8.346, 4.58, 12.331], [1.425, 3.586, 5.778], [3.498, 0.993, 8.12], [4.831, 1.484, 5.423], [4.603, 10.494, 7.49], [0.239, 9.107, 17.6], [6.742, 6.724, 6.406], [9.913, 8.779, 6.338], [4.023, 2.496, 7.722], [3.481, 0.712, 9.718], [3.249, 8.251, 14.122], [8.319, 9.408, 15.094], [1.309, 7.873, 12.315], [6.857, 8.356, 6.65], [2.823, 3.514, 11.846], [1.744, 0.458, 16.199], [9.637, 3.494, 9.391], [3.423, 4.408, 14.664], [1.055, 6.288, 7.216], [2.16, 4.213, 10.558], [8.343, 7.868, 11.653], [1.317, 7.613, 8.106], [7.772, 9.927, 13.648], [0.813, 2.128, 5.375], [9.227, 6.657, 14.528], [2.126, 0.716, 7.268], [5.66, 9.873, 10.281], [1.4, 2.516, 14.74], [6.137, 9.443, 5.654], [9.677, 0.34, 19.286], [1.341, 7.392, 9.704], [4.47, 0.251, 10.976], [0.716, 8.329, 14.895], [3.167, 5.192, 9.739], [5.452, 5.758, 6.777], [5.452, 7.448, 16.44], [3.242, 7.932, 5.985], [4.287, 6.706, 6.17], [5.171, 7.217, 10.262], [4.372, 2.923, 6.179], [5.309, 5.519, 8.383], [1.724, 8.648, 13.682], [9.923, 2.358, 12.256], [6.451, 7.014, 15.248], [7.925, 5.722, 18.668], [2.612, 3.358, 21.965], [4.363, 4.772, 22.451], [4.336, 5.865, 18.604], [9.767, 2.63, 19.907], [4.362, 10.019, 22.465], [6.117, 5.884, 22.171], [6.222, 8.586, 19.737], [9.611, 3.354, 21.969], [0.862, 4.769, 22.451], [2.757, 8.456, 19.887], [4.551, 7.352, 19.964], [2.612, 0.632, 22.169], [9.478, 8.695, 19.628], [4.361, 8.645, 23.936], [9.55, 3.592, 16.633], [7.858, 3.397, 23.924], [4.293, 0.642, 18.561], [6.233, 9.382, 13.424], [9.613, 2.103, 23.553], [2.612, 8.606, 21.981], [4.359, 3.4, 23.922], [0.863, 10.018, 22.465], [7.212, 7.047, 12.484], [7.824, 7.312, 19.96], [7.712, 2.03, 19.68], [2.657, 3.158, 19.821], [6.077, 4.687, 18.429], [7.864, 4.77, 22.454], [0.862, 6.204, 23.982], [6.084, 10.288, 18.39], [4.363, 0.961, 23.981], [6.109, 3.36, 21.967], [6.11, 8.607, 21.981], [10.213, 1.95, 17.61], [7.681, 4.624, 20.414], [0.863, 0.96, 23.983], [0.865, 3.398, 23.922], [9.28, 4.108, 18.632], [2.613, 7.351, 23.56], [4.488, 2.04, 19.946], [7.868, 6.204, 23.985], [9.612, 0.627, 22.174], [6.114, 0.632, 22.171], [9.858, 6.773, 18.547], [6.101, 0.703, 15.32], [4.406, 9.838, 20.322], [0.912, 9.302, 20.249], [9.614, 5.882, 22.167], [9.61, 8.603, 21.98], [4.362, 6.205, 23.98], [6.13, 3.344, 19.919], [7.861, 10.017, 22.467], [6.113, 2.108, 23.552], [0.936, 4.426, 20.112], [1.021, 0.417, 18.214], [9.04, 3.247, 14.658], [1.085, 1.796, 20.055], [2.613, 2.108, 23.55], [4.321, 4.542, 20.368], [2.611, 5.884, 22.166], [7.777, 9.808, 20.358], [8.304, 9.047, 17.879], [7.948, 0.557, 18.244], [7.863, 0.958, 23.986], [9.614, 7.35, 23.56], [0.863, 8.645, 23.936], [6.114, 7.353, 23.562], [0.764, 4.646, 16.883], [7.858, 8.644, 23.938], [2.274, 6.727, 18.95], [9.552, 8.067, 16.143], [4.94, 2.154, 17.038], [1.832, 10.328, 13.69], [4.409, 10.272, 14.47], [8.693, 9.198, 12.5], [8.282, 5.249, 16.612], [2.609, 1.875, 18.128], [5.599, 5.31, 13.495], [3.545, 6.299, 12.209], [4.88, 8.944, 16.13], [2.818, 9.785, 18.377], [3.875, 1.818, 14.342], [3.065, 4.315, 18.154], [7.623, 2.123, 16.892], [4.656, 3.439, 12.835], [5.386, 4.579, 10.971], [9.648, 7.015, 11.25], [0.919, 5.214, 11.12], [2.835, 3.291, 16.123], [6.195, 7.306, 17.949], [0.839, 5.588, 18.554], [9.497, 3.756, 11.186], [7.683, 5.316, 14.209], [4.985, 7.321, 12.804], [10.072, 0.834, 14.509], [4.225, 6.415, 16.69]]}, "structure_after_r2SCAN": {"cell_angstrom": [10.5, 10.5, 29.0], "elements": "O Si O O O O Si O O O Si O O O Si O O Si O Si O Si O O O Si O Si Si O Si Si O O O O Si O O O O O Si O O O O O Si Si Si Si O O O O O O O O Si O O Si Si Si O O Si O Si O O Hf O Hf Hf Hf Hf O Hf O Hf Hf O O Hf O Hf O Hf O Hf O O Hf O O O Hf O Hf O O O O O O O O O O Hf O O O O O O O O O O O Hf Hf Hf O Hf O O Hf O O O O Hf O Hf O Hf O O O Pa O O Pa O O O O O O O O O O Pa O O O Pa O Ga Ga Pa Pa O O", "tags": "01010000100110100100010101110100001000111101111011010101101111101001001111221122122112121211222211111221222112212122211112221221111212111222212111111111111111111111111111", "positions_angstrom": [[2.121, 7.28, 5.014], [6.179, 8.419, 9.697], [10.264, 1.556, 7.749], [6.36, 3.23, 14.721], [2.691, 8.242, 7.503], [8.355, 8.876, 6.568], [4.831, 10.38, 5.897], [0.05, 10.174, 5.788], [3.985, 9.72, 12.059], [6.27, 8.581, 8.136], [0.687, 0.964, 6.525], [5.102, 1.514, 11.771], [1.579, 2.889, 9.637], [10.127, 7.461, 5.385], [0.797, 6.783, 11.074], [0.096, 8.623, 7.8], [5.405, 4.219, 6.163], [4.742, 5.526, 9.87], [1.073, 3.748, 7.353], [0.381, 2.865, 8.508], [3.674, 9.359, 5.319], [1.226, 0.769, 14.556], [3.021, 3.514, 5.49], [7.675, 8.098, 10.165], [0.8, 4.905, 5.03], [6.404, 2.021, 15.782], [7.977, 0.902, 13.17], [9.319, 1.794, 13.418], [0.868, 6.426, 5.597], [8.45, 4.493, 12.235], [1.425, 3.586, 5.778], [3.498, 0.993, 8.12], [4.831, 1.484, 5.423], [4.603, 10.494, 7.49], [0.398, 8.93, 17.395], [6.742, 6.724, 6.406], [9.913, 8.779, 6.338], [4.023, 2.496, 7.722], [3.525, 0.709, 9.72], [3.417, 8.162, 13.97], [8.43, 9.318, 14.98], [1.43, 7.698, 12.244], [6.857, 8.356, 6.65], [2.851, 3.38, 11.777], [1.881, 0.374, 15.971], [9.65, 3.562, 9.319], [3.57, 4.228, 14.598], [1.055, 6.288, 7.216], [2.189, 4.116, 10.518], [8.401, 7.74, 11.556], [1.317, 7.613, 8.106], [7.863, 9.802, 13.528], [0.813, 2.128, 5.375], [9.314, 6.591, 14.354], [2.126, 0.716, 7.268], [5.732, 9.845, 10.263], [1.391, 2.401, 14.565], [6.137, 9.443, 5.654], [9.858, 0.148, 19.064], [1.399, 7.334, 9.683], [4.545, 0.234, 10.925], [0.894, 8.206, 14.792], [3.159, 5.138, 9.708], [5.452, 5.758, 6.777], [5.538, 7.425, 16.231], [3.242, 7.932, 5.985], [4.287, 6.706, 6.17], [5.164, 7.177, 10.28], [4.372, 2.923, 6.179], [5.309, 5.519, 8.383], [1.874, 8.519, 13.564], [10.031, 2.238, 12.054], [6.447, 6.941, 14.982], [8.107, 5.521, 18.417], [2.808, 3.137, 21.679], [4.559, 4.552, 22.165], [4.516, 5.684, 18.327], [9.949, 2.423, 19.65], [4.558, 9.799, 22.178], [6.313, 5.664, 21.885], [6.423, 8.391, 19.473], [9.807, 3.134, 21.683], [1.058, 4.549, 22.165], [2.949, 8.246, 19.611], [4.739, 7.145, 19.684], [2.808, 0.412, 21.882], [9.673, 8.497, 19.377], [4.557, 8.425, 23.65], [9.729, 3.35, 16.392], [8.055, 3.176, 23.638], [4.497, 0.416, 18.274], [6.317, 9.254, 13.274], [9.809, 1.883, 23.267], [2.808, 8.385, 21.695], [4.555, 3.18, 23.636], [1.06, 9.797, 22.178], [7.307, 6.888, 12.391], [8.02, 7.102, 19.695], [7.9, 1.84, 19.392], [2.863, 2.952, 19.566], [6.262, 4.512, 18.139], [8.06, 4.549, 22.168], [1.058, 5.983, 23.696], [6.305, 10.116, 18.152], [4.559, 0.74, 23.695], [6.306, 3.139, 21.681], [6.306, 8.387, 21.695], [10.352, 1.723, 17.376], [7.862, 4.413, 20.125], [1.059, 0.739, 23.697], [1.061, 3.178, 23.636], [9.46, 3.912, 18.355], [2.809, 7.13, 23.274], [4.683, 1.827, 19.661], [8.064, 5.983, 23.699], [9.808, 0.406, 21.887], [6.311, 0.412, 21.885], [10.046, 6.573, 18.24], [6.254, 0.6, 15.026], [4.597, 9.625, 20.03], [1.114, 9.117, 19.983], [9.81, 5.662, 21.881], [9.807, 8.383, 21.694], [4.559, 5.984, 23.694], [6.307, 3.141, 19.631], [8.057, 9.797, 22.18], [6.309, 1.887, 23.266], [1.112, 4.209, 19.839], [1.198, 0.208, 18.013], [9.119, 3.094, 14.434], [1.274, 1.594, 19.801], [2.81, 1.888, 23.264], [4.518, 4.338, 20.083], [2.807, 5.664, 21.88], [7.976, 9.602, 20.09], [8.48, 8.842, 17.657], [8.156, 0.367, 17.976], [8.059, 0.738, 23.7], [9.81, 7.13, 23.274], [1.059, 8.425, 23.65], [6.31, 7.132, 23.276], [0.97, 4.37, 16.665], [8.054, 8.424, 23.652], [2.435, 6.513, 18.723], [9.69, 7.905, 15.963], [5.136, 1.966, 16.847], [1.908, 10.196, 13.495], [4.537, 10.219, 14.215], [8.788, 9.06, 12.393], [8.456, 5.058, 16.338], [2.791, 1.675, 17.887], [5.788, 5.157, 13.365], [3.663, 6.004, 12.265], [5.003, 8.948, 15.982], [2.988, 9.588, 18.113], [3.928, 1.73, 14.286], [3.252, 4.12, 17.896], [7.809, 1.949, 16.634], [4.66, 3.421, 12.78], [5.39, 4.482, 10.89], [9.704, 6.903, 11.14], [0.949, 5.103, 11.088], [2.904, 3.005, 15.984], [6.374, 7.173, 17.669], [1.019, 5.372, 18.299], [9.61, 3.726, 11.104], [7.822, 5.144, 14.102], [5.11, 7.097, 12.766], [10.15, 0.674, 14.289], [4.297, 6.413, 16.494]]}, "run_times": ["melt and quench of 2 cells with the learned potential PET-MAD, 64 runs (170 atoms): 2,707 to 6,638 s each on 4 vCPUs (AMD EPYC, Intel Xeon).", "r²SCAN relaxation, 128 runs (170 atoms): 291 to 1,567 s each on 16 vCPUs (AMD EPYC, Intel Xeon).", "HSE06 single point, 4 runs (170 atoms): 476 to 1,054 s each on 16 vCPUs (AMD EPYC, Intel Xeon)."]}